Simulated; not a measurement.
{"formula": "YSc2Ir9", "space_group": "R-3m", "property": "Mössbauer parameters", "of": {"nucleus": "193Ir"}, "method": {"name": "r²SCAN", "program": "dft", "known_error": "These runs use's own PAW data, which differ from the ground state's."}, "notes": ["Spin–orbit coupling is left out, which can move the gradients at and beside Ir. In our tests it moved some heavy elements' by next to nothing, and Bi's in Bi₂Se₃ by over half."], "values": {"sites": {"Ir1": {"isomer_shift_mm_per_s": 0.96, "quadrupole_splitting_mm_per_s": -3.38, "Vzz_1e21_V_per_m2": -21.9, "asymmetry": 0, "Vzz_axis": "along c"}, "Ir2": {"isomer_shift_mm_per_s": 0.39, "quadrupole_splitting_mm_per_s": -1.35, "Vzz_1e21_V_per_m2": -8.78, "asymmetry": 0, "Vzz_axis": "along c"}, "Ir3": {"isomer_shift_mm_per_s": 1.11, "quadrupole_splitting_mm_per_s": -2.81, "Vzz_1e21_V_per_m2": -17.8, "asymmetry": 0.4, "Vzz_axis": "at 36° to its shortest bond (to Ir)"}}, "mean_isomer_shift_mm_per_s": 0.93}, "structure": {"cell": {"a": 5.212, "c": 25.815}, "sites": [["Y", "3a", 0, 0, 0], ["Sc", "6c", 0, 0, 0.1392], ["Ir", "3b", 0, 0, 0.5], ["Ir", "6c", 0, 0, 0.3337], ["Ir", "18h", 0.1656, 0.8344, 0.2494]], "relaxed_in": "r²SCAN", "starting_structure": "a calculated one from the Alexandria database"}, "ground_state": {"method": "r²SCAN", "program": "dft", "energy_above_hull_meV_per_atom": 74, "magnetic_order": "none"}, "notes_on_the_results": {"notes": ["The parameters are for atoms at rest. Velocities are for the γ ray of 73 keV. The splitting has the sign of eQVzz, for the ground level's tabulated quadrupole moment Q of +751 mb (Stone, IAEA, INDC(NDS)-0833, 2021). A site's number counts its element's sites in the structure's order.", "By Löwdin's projections in the DFT code, Ir1's d orbitals hold 7.97 electrons, and dxy + dx²−y² − (dxz + dyz)/2 − dz² is +0.22, with z along the axis of Vzz; Ir2's d orbitals hold 7.99 electrons, and dxy + dx²−y² − (dxz + dyz)/2 − dz² is +0.38, with z along the axis of Vzz; Ir3's d orbitals hold 7.94 electrons, and dxy + dx²−y² − (dxz + dyz)/2 − dz² is +0.22, with z along the axis of Vzz. These counts move charge from anions to cations, so they compare only between sites with like neighbours, and to about 0.03 electron. A positive imbalance makes Vzz more positive, but uneven p orbitals, which aren't counted, often outweigh it.", "The isomer shift is against Ir metal, from the density at the nucleus by a straight line that is fitted to the measured shifts of 7 sites. So few sites make the known error itself unsure, and five of them are complex ions, which we calculated in salts of our own choice."]}, "run_times": {"this_property": ["r²SCAN single point with electric field gradients (12 atoms, 864 k-points): 2.0 min on 4 vCPUs (Intel Xeon).", "r²SCAN single point with electric field gradients on a coarser k-mesh as a check (12 atoms, 500 k-points): 25 s on 4 vCPUs (Intel Xeon).", "r²SCAN single point (12 atoms, 500 k-points): 64 s on 4 vCPUs (Intel Xeon).", "Together these used 14 vCPU-minutes."]}}